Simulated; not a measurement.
{"formula": "TiNiSb", "space_group": "F-43m", "property": "relaxed structure and ground state", "method": {"name": "PBEsol", "program": "VASP 6.6.1", "in_general": "The crystal is relaxed with density functional theory in VASP, a plane-wave PAW code, using PBEsol, a GGA functional, with spin. DFT starts from a learned potential's guess (PET-MAD or PET-OMat) where that lies near the starting structure, and from the starting structure too where the guess goes far. A few collinear magnetic orders are tried wherever a moment survives, and the relaxation keeps the starting symmetry unless such an order lowers it. All this is at 0 K, for perfectly ordered crystals, without zero-point energy, spin–orbit coupling, a Hubbard U or long-range dispersion forces. VASP gives the energies, forces and stresses, and our own optimiser moves the atoms and the cell, with the stress corrected for the finite cutoff."}, "values": {"volume_Å3_per_atom": 16.88, "density_g_per_cm3": 7.49, "formation_energy_eV_per_atom": -0.533, "band_gap_eV": 0.0, "magnetic_order": "none"}, "structure": {"cell": {"a": 5.873}, "sites": [["Ti", "4a", 0, 0, 0], ["Ni", "4c", 0.25, 0.25, 0.25], ["Sb", "4b", 0.5, 0.5, 0.5]], "relaxed_in": "PBEsol", "starting_structure": "a measured one from the Crystallography Open Database", "before_relaxation": {"space_group": "F-43m", "cell": {"a": 5.878}, "sites": [["Ti", "4a", 0, 0, 0], ["Ni", "4c", 0.25, 0.25, 0.25], ["Sb", "4b", 0.5, 0.5, 0.5]]}}, "measured": ["Measured at an unlisted temperature: a = 5.878 Å (Acta Physica Polonica, A 44, 147, 1973; COD 1539550). The relaxed volume is 0.2% smaller."], "notes_on_the_results": {"notes": ["Relaxed TiNiSb: space group F-43m, 3 atoms in the primitive cell, 16.88 Å³ per atom, 7.49 g/cm³", "Neighbours: Ti has 4 Ni at 2.54 Å and 6 Sb at 2.94 Å. Ni has 4 Sb at 2.54 Å and 4 Ti at 2.54 Å. Sb has 4 Ni at 2.54 Å and 6 Ti at 2.94 Å.", "Formation energy: −0.533 eV per atom, from ω-Ti (space group P6/mmm; PBEsol puts this form 14 meV per atom lower than hcp Ti), ferromagnetic fcc Ni (space group Fm-3m) and rhombohedral Sb (space group R-3m).", "Magnetism: no moments. No lower state came from starting with parallel or opposed spins.", "Band gap (PBEsol): none, so it is a metal. The density of states at the Fermi level, averaged over about 0.1 eV, is 1.07 per eV per atom."]}, "run_times": {"this_calculation": ["VASP, PBEsol single point, 7 runs (light settings): from 14 s (3 atoms, 8×8×8 k-mesh) to 86 s (6 atoms, 256 k-points, spin-polarised) on 16 vCPUs, summing to 4.5 min.", "The learned potential PET-OMat, finite-difference Hessian to precondition DFT's relaxation, 2 runs (3 atoms): 6 to 10 s each on 4 vCPUs (AMD EPYC).", "VASP, PBEsol relaxation, 2 runs (3 atoms, 3 steps): 39 s (7×7×7 k-mesh) and 66 s (13×13×13 k-mesh) on 16 vCPUs (AMD EPYC).", "VASP, PBEsol single point with band energies (3 atoms, 1,024 k-points, bands at 96 k-points): 28 s on 16 vCPUs (AMD EPYC).", "Together these used 1.8 vCPU-hours."]}}